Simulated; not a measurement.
{"material": "amorphous Ti₀.₇Nb₀.₃O₁.₈₄N₀.₂ on GaN", "family": "amorphous insulators on GaN and silicon carbide", "design": {"channel": "GaN", "host": "Ti", "guest": "Nb", "share": 0.3, "nitrogen": 0.1}, "what": "one periodic stack of amorphous Ti₀.₇Nb₀.₃O₁.₈₄N₀.₂ and GaN(0001), with two interfaces", "formula": "Ga120Nb11Ti26H18N129O75", "method": "Quenched from the melt with the learned potential PET-MAD, and partly relaxed in r²SCAN with the channel's inner planes held. The barriers use this stack's line-up, HSE06 edges for the channel, and dielectric-dependent PBE0 edges for the vibrating glass. The channel is two mirrored halves, whose backs are capped with hydrogen and face each other across a gap.", "check_against_measurements": {"summary": "Barriers for holes were compared with 18 photoemission values from three groups, mostly of simple oxides on GaN. A change of insulator within one group's values was 0.63 eV off, against 1.03 eV for predicting no change, but among the metal oxides alone it was hardly better than predicting no change. Barriers for electrons failed the same check (1.6 eV off, no better than no change), and oxynitrides, the interface's own dipole and the other properties are unchecked.", "properties": {"barrier for holes": {"bar": "missed, with an error in a change of 0.63 eV, where 0.5 was allowed and predicting no change gives 1.03", "least_change_taken_as_resolved": "0.65 eV"}}, "failed": {"barrier for electrons": "an error in a change of 1.63 eV, against a bar of 0.50 and 1.60 for predicting no change"}}, "known_limit": "Against 12 measured cases on GaN and SiC, ten of this method's conduction edges were within about 0.8 eV, as often high as low. MgO's was about 3 eV too low, and that of an oxide of Al and Ti 1.5 eV too high. So a change in the barrier for electrons between insulators was no better than predicting none.", "caveats": ["By our own rule, a cell is partly crystallised if its cations' strongest Bragg peak is over half a perfect crystal's. Glassy ones have 0.15 to 0.4 of it, and some lie between.", "The hybrid's gaps of these glasses can miss those of real films by about 2 eV either way. Silica's is 9.9 eV against a measured 8.9 (Afanas'ev and Stesmans, 2000), and MgO's barriers on GaN are 2.3 eV for holes and 0.1 for electrons, against a measured 1.2 and 2.8 (Supardan and colleagues, 2019)."], "against_photoemission": "This very pair wasn't compared. In the check's TiO₂ on GaN, the insulator's conduction edge over the channel's valence edge is 0.53 eV above one group's measured value, and the barrier for holes is 0.34 eV above one group's measured value. Nitrogen moves the valence edge, and this design may miss by another amount.", "quench_ps": 13.8, "partly_crystallised": false, "strongest_bragg_peak_of_the_cations": 0.289, "barriers_ev": {"electrons": 0.335, "holes": 0.611}, "r2scan_gap_at_one_k_point_ev": 2.033, "largest_force_left_ev_angstrom": 0.061, "structure_from_learned_potential": {"lattice_angstrom": [[9.567, 5.524, 0.0], [-9.567, 5.524, 0.0], [0.0, 0.0, 46.914]], "sites_fractional": [["Ga", 0.0021, 0.4965, 0.5944], ["Ga", 0.1668, 0.8242, 0.602], ["Ga", 0.9982, 0.9967, 0.6], ["Ga", 0.1664, 0.3327, 0.5973], ["Ga", 0.3368, 0.6671, 0.5993], ["Ga", 0.3337, 0.1674, 0.6004], ["Ga", 0.5019, 0.4992, 0.5967], ["Ga", 0.6654, 0.8278, 0.595], ["Ga", 0.5057, 0.9991, 0.5983], ["Ga", 0.6631, 0.3296, 0.5963], ["Ga", 0.8334, 0.6696, 0.5955], ["Ga", 0.8353, 0.1677, 0.5984], ["N", 0.1702, 0.665, 0.5842], ["N", 0.3337, 0.9979, 0.5878], ["N", 0.164, 0.1628, 0.5857], ["N", 0.3332, 0.4998, 0.5844], ["N", 0.5002, 0.8314, 0.5834], ["N", 0.4967, 0.3295, 0.5837], ["N", 0.6657, 0.6627, 0.5822], ["N", 0.8335, 0.9983, 0.5849], ["N", 0.6691, 0.166, 0.584], ["N", 0.8339, 0.5006, 0.5836], ["N", 0.0064, 0.8348, 0.5854], ["N", 0.0021, 0.3303, 0.5826], ["Ga", 0.1681, 0.6676, 0.5429], ["Ga", 0.333, 0.9995, 0.5443], ["Ga", 0.1663, 0.1658, 0.5435], ["Ga", 0.333, 0.5006, 0.5429], ["Ga", 0.4993, 0.8328, 0.5424], ["Ga", 0.499, 0.3324, 0.5425], ["Ga", 0.6662, 0.6657, 0.5414], ["Ga", 0.8342, 0.0004, 0.543], ["Ga", 0.6673, 0.1663, 0.5426], ["Ga", 0.833, 0.5, 0.5422], ["Ga", 0.0022, 0.8343, 0.5434], ["Ga", 0.0004, 0.3325, 0.5419], ["N", 0.0, 0.5, 0.5291], ["N", 0.1667, 0.8333, 0.5291], ["N", 0.0, 0.0, 0.5291], ["N", 0.1667, 0.3333, 0.5291], ["N", 0.3333, 0.6667, 0.5291], ["N", 0.3333, 0.1667, 0.5291], ["N", 0.5, 0.5, 0.5291], ["N", 0.6667, 0.8333, 0.5291], ["N", 0.5, 0.0, 0.5291], ["N", 0.6667, 0.3333, 0.5291], ["N", 0.8333, 0.6667, 0.5291], ["N", 0.8333, 0.1667, 0.5291], ["Ga", 0.0, 0.5, 0.4873], ["Ga", 0.1667, 0.8333, 0.4873], ["Ga", 0.0, 0.0, 0.4873], ["Ga", 0.1667, 0.3333, 0.4873], ["Ga", 0.3333, 0.6667, 0.4873], ["Ga", 0.3333, 0.1667, 0.4873], ["Ga", 0.5, 0.5, 0.4873], ["Ga", 0.6667, 0.8333, 0.4873], ["Ga", 0.5, 0.0, 0.4873], ["Ga", 0.6667, 0.3333, 0.4873], ["Ga", 0.8333, 0.6667, 0.4873], ["Ga", 0.8333, 0.1667, 0.4873], ["N", 0.1667, 0.6667, 0.4737], ["N", 0.3333, 1.0, 0.4737], ["N", 0.1667, 0.1667, 0.4737], ["N", 0.3333, 0.5, 0.4737], ["N", 0.5, 0.8333, 0.4737], ["N", 0.5, 0.3333, 0.4737], ["N", 0.6667, 0.6667, 0.4737], ["N", 0.8333, 1.0, 0.4737], ["N", 0.6667, 0.1667, 0.4737], ["N", 0.8333, 0.5, 0.4737], ["N", 0.0, 0.8333, 0.4737], ["N", 1.0, 0.3333, 0.4737], ["Ga", 0.1667, 0.6667, 0.432], ["Ga", 0.3333, 1.0, 0.432], ["Ga", 0.1667, 0.1667, 0.432], ["Ga", 0.3333, 0.5, 0.432], ["Ga", 0.5, 0.8333, 0.432], ["Ga", 0.5, 0.3333, 0.432], ["Ga", 0.6667, 0.6667, 0.432], ["Ga", 0.8333, 1.0, 0.432], ["Ga", 0.6667, 0.1667, 0.432], ["Ga", 0.8333, 0.5, 0.432], ["Ga", 0.0, 0.8333, 0.432], ["Ga", 1.0, 0.3333, 0.432], ["N", 0.0, 0.5, 0.4183], ["N", 0.1667, 0.8333, 0.4183], ["N", 0.0, 0.0, 0.4183], ["N", 0.1667, 0.3333, 0.4183], ["N", 0.3333, 0.6667, 0.4183], ["N", 0.3333, 0.1667, 0.4183], ["N", 0.5, 0.5, 0.4183], ["N", 0.6667, 0.8333, 0.4183], ["N", 0.5, 0.0, 0.4183], ["N", 0.6667, 0.3333, 0.4183], ["N", 0.8333, 0.6667, 0.4183], ["N", 0.8333, 0.1667, 0.4183], ["Ga", 0.0, 0.5, 0.3766], ["Ga", 0.1667, 0.8333, 0.3766], ["Ga", 0.0, 0.0, 0.3766], ["Ga", 0.1667, 0.3333, 0.3766], ["Ga", 0.3333, 0.6667, 0.3766], ["Ga", 0.3333, 0.1667, 0.3766], ["Ga", 0.5, 0.5, 0.3766], ["Ga", 0.6667, 0.8333, 0.3766], ["Ga", 0.5, 0.0, 0.3766], ["Ga", 0.6667, 0.3333, 0.3766], ["Ga", 0.8333, 0.6667, 0.3766], ["Ga", 0.8333, 0.1667, 0.3766], ["N", 0.1667, 0.6667, 0.363], ["N", 0.3333, 1.0, 0.363], ["N", 0.1667, 0.1667, 0.363], ["N", 0.3333, 0.5, 0.363], ["N", 0.5, 0.8333, 0.363], ["N", 0.5, 0.3333, 0.363], ["N", 0.6667, 0.6667, 0.363], ["N", 0.8333, 1.0, 0.363], ["N", 0.6667, 0.1667, 0.363], ["N", 0.8333, 0.5, 0.363], ["N", 0.0, 0.8333, 0.363], ["N", 1.0, 0.3333, 0.363], ["H", 0.3333, 1.0, 0.3412], ["H", 0.1667, 0.1667, 0.3412], ["H", 0.3333, 0.5, 0.3412], ["H", 0.5, 0.8333, 0.3412], ["H", 0.6667, 0.6667, 0.3412], ["H", 0.6667, 0.1667, 0.3412], ["H", 0.8333, 0.5, 0.3412], ["H", 0.0, 0.8333, 0.3412], ["H", 1.0, 0.3333, 0.3412], ["Ga", 0.0003, 0.5058, 0.999], ["Ga", 0.1687, 0.8378, 0.0032], ["Ga", 0.0021, 0.0065, 0.0015], ["Ga", 0.1633, 0.3367, 0.0009], ["Ga", 0.332, 0.6692, 0.0026], ["Ga", 0.3331, 0.1746, 0.0015], ["Ga", 0.4999, 0.503, 0.0001], ["Ga", 0.6671, 0.8357, 0.9993], ["Ga", 0.5006, 0.0095, 0.0009], ["Ga", 0.6712, 0.343, 0.9957], ["Ga", 0.8373, 0.6735, 0.0004], ["Ga", 0.8313, 0.1725, 0.0013], ["N", 0.1644, 0.6688, 0.0151], ["N", 0.3338, 0.0073, 0.0143], ["N", 0.1656, 0.1725, 0.0153], ["N", 0.3327, 0.5013, 0.0138], ["N", 0.5016, 0.8403, 0.0129], ["N", 0.5054, 0.3392, 0.0128], ["N", 0.6684, 0.6703, 0.0136], ["N", 0.8322, 0.0042, 0.0129], ["N", 0.6667, 0.1757, 0.0137], ["N", 0.8339, 0.5049, 0.0128], ["N", 0.0009, 0.8391, 0.0148], ["N", 0.9986, 0.3394, 0.0141], ["Ga", 0.1654, 0.6659, 0.0561], ["Ga", 0.3337, 0.0013, 0.0559], ["Ga", 0.1666, 0.1674, 0.0561], ["Ga", 0.3333, 0.4993, 0.0555], ["Ga", 0.501, 0.8348, 0.0552], ["Ga", 0.5023, 0.3346, 0.0547], ["Ga", 0.6672, 0.667, 0.0552], ["Ga", 0.8331, 0.0005, 0.0551], ["Ga", 0.6669, 0.169, 0.0551], ["Ga", 0.8331, 0.4997, 0.0546], ["Ga", 0.9996, 0.8336, 0.056], ["Ga", 0.0001, 0.3346, 0.0554], ["N", 0.0, 0.5, 0.069], ["N", 0.1667, 0.8333, 0.069], ["N", 0.0, 0.0, 0.069], ["N", 0.1667, 0.3333, 0.069], ["N", 0.3333, 0.6667, 0.069], ["N", 0.3333, 0.1667, 0.069], ["N", 0.5, 0.5, 0.069], ["N", 0.6667, 0.8333, 0.069], ["N", 0.5, 0.0, 0.069], ["N", 0.6667, 0.3333, 0.069], ["N", 0.8333, 0.6667, 0.069], ["N", 0.8333, 0.1667, 0.069], ["Ga", 0.0, 0.5, 0.1107], ["Ga", 0.1667, 0.8333, 0.1107], ["Ga", 0.0, 0.0, 0.1107], ["Ga", 0.1667, 0.3333, 0.1107], ["Ga", 0.3333, 0.6667, 0.1107], ["Ga", 0.3333, 0.1667, 0.1107], ["Ga", 0.5, 0.5, 0.1107], ["Ga", 0.6667, 0.8333, 0.1107], ["Ga", 0.5, 0.0, 0.1107], ["Ga", 0.6667, 0.3333, 0.1107], ["Ga", 0.8333, 0.6667, 0.1107], ["Ga", 0.8333, 0.1667, 0.1107], ["N", 0.1667, 0.6667, 0.1244], ["N", 0.3333, 1.0, 0.1244], ["N", 0.1667, 0.1667, 0.1244], ["N", 0.3333, 0.5, 0.1244], ["N", 0.5, 0.8333, 0.1244], ["N", 0.5, 0.3333, 0.1244], ["N", 0.6667, 0.6667, 0.1244], ["N", 0.8333, 1.0, 0.1244], ["N", 0.6667, 0.1667, 0.1244], ["N", 0.8333, 0.5, 0.1244], ["N", 0.0, 0.8333, 0.1244], ["N", 1.0, 0.3333, 0.1244], ["Ga", 0.1667, 0.6667, 0.1661], ["Ga", 0.3333, 1.0, 0.1661], ["Ga", 0.1667, 0.1667, 0.1661], ["Ga", 0.3333, 0.5, 0.1661], ["Ga", 0.5, 0.8333, 0.1661], ["Ga", 0.5, 0.3333, 0.1661], ["Ga", 0.6667, 0.6667, 0.1661], ["Ga", 0.8333, 1.0, 0.1661], ["Ga", 0.6667, 0.1667, 0.1661], ["Ga", 0.8333, 0.5, 0.1661], ["Ga", 0.0, 0.8333, 0.1661], ["Ga", 1.0, 0.3333, 0.1661], ["N", 0.0, 0.5, 0.1797], ["N", 0.1667, 0.8333, 0.1797], ["N", 0.0, 0.0, 0.1797], ["N", 0.1667, 0.3333, 0.1797], ["N", 0.3333, 0.6667, 0.1797], ["N", 0.3333, 0.1667, 0.1797], ["N", 0.5, 0.5, 0.1797], ["N", 0.6667, 0.8333, 0.1797], ["N", 0.5, 0.0, 0.1797], ["N", 0.6667, 0.3333, 0.1797], ["N", 0.8333, 0.6667, 0.1797], ["N", 0.8333, 0.1667, 0.1797], ["Ga", 0.0, 0.5, 0.2214], ["Ga", 0.1667, 0.8333, 0.2214], ["Ga", 0.0, 0.0, 0.2214], ["Ga", 0.1667, 0.3333, 0.2214], ["Ga", 0.3333, 0.6667, 0.2214], ["Ga", 0.3333, 0.1667, 0.2214], ["Ga", 0.5, 0.5, 0.2214], ["Ga", 0.6667, 0.8333, 0.2214], ["Ga", 0.5, 0.0, 0.2214], ["Ga", 0.6667, 0.3333, 0.2214], ["Ga", 0.8333, 0.6667, 0.2214], ["Ga", 0.8333, 0.1667, 0.2214], ["N", 0.1667, 0.6667, 0.2351], ["N", 0.3333, 1.0, 0.2351], ["N", 0.1667, 0.1667, 0.2351], ["N", 0.3333, 0.5, 0.2351], ["N", 0.5, 0.8333, 0.2351], ["N", 0.5, 0.3333, 0.2351], ["N", 0.6667, 0.6667, 0.2351], ["N", 0.8333, 1.0, 0.2351], ["N", 0.6667, 0.1667, 0.2351], ["N", 0.8333, 0.5, 0.2351], ["N", 0.0, 0.8333, 0.2351], ["N", 1.0, 0.3333, 0.2351], ["H", 0.3333, 1.0, 0.2568], ["H", 0.1667, 0.1667, 0.2568], ["H", 0.3333, 0.5, 0.2568], ["H", 0.5, 0.8333, 0.2568], ["H", 0.6667, 0.6667, 0.2568], ["H", 0.6667, 0.1667, 0.2568], ["H", 0.8333, 0.5, 0.2568], ["H", 0.0, 0.8333, 0.2568], ["H", 1.0, 0.3333, 0.2568], ["Ti", 0.0141, 0.3402, 0.657], ["N", 0.7316, 0.9311, 0.6796], ["O", 0.1876, 0.038, 0.9213], ["O", 0.2292, 0.1603, 0.8652], ["Ti", 0.6017, 0.2455, 0.7246], ["O", 0.3043, 0.5018, 0.8529], ["O", 0.8479, 0.4936, 0.6808], ["O", 0.8199, 0.1966, 0.9619], ["O", 0.8636, 0.3581, 0.9146], ["O", 0.6285, 0.0571, 0.9087], ["O", 0.8945, 0.0486, 0.8604], ["Nb", 0.3752, 0.4977, 0.728], ["N", 0.871, 0.5493, 0.8854], ["N", 0.1508, 0.5266, 0.9103], ["Ti", 0.0333, 0.854, 0.9428], ["O", 0.6686, 0.8179, 0.9601], ["Nb", 0.8161, 0.8318, 0.6607], ["O", 0.9402, 0.322, 0.7579], ["Ti", 0.2276, 0.7045, 0.6669], ["O", 0.6901, 0.8623, 0.9035], ["O", 0.8195, 0.6624, 0.635], ["O", 0.3335, 0.8615, 0.7582], ["O", 0.0918, 0.1822, 0.7716], ["Nb", 0.2141, 0.0653, 0.8293], ["O", 0.4391, 0.0877, 0.7119], ["Nb", 0.6005, 0.1816, 0.934], ["O", 0.3763, 0.3774, 0.7561], ["O", 0.2125, 0.8014, 0.6997], ["O", 0.0507, 0.3552, 0.8138], ["O", 0.3012, 0.663, 0.9643], ["Ti", 0.829, 0.5829, 0.7142], ["O", 0.4797, 0.491, 0.6355], ["Nb", 0.6, 0.6672, 0.9343], ["O", 0.5464, 0.0354, 0.8101], ["O", 0.9356, 0.8715, 0.9069], ["Ti", 0.6885, 0.6931, 0.7646], ["O", 0.3173, 0.2205, 0.9643], ["O", 0.0372, 0.0158, 0.8171], ["O", 0.3272, 0.7325, 0.8143], ["Ti", 0.9846, 0.3928, 0.7207], ["O", 0.7584, 0.2221, 0.847], ["O", 0.3635, 0.418, 0.6925], ["O", 0.3643, 0.7006, 0.6382], ["Ti", 0.1803, 0.1886, 0.9418], ["O", 0.3541, 0.664, 0.7356], ["O", 0.9589, 0.5399, 0.7281], ["Ti", 0.205, 0.5373, 0.8266], ["N", 0.1285, 0.6273, 0.8519], ["O", 0.9548, 0.2515, 0.6919], ["O", 0.4228, 0.8088, 0.6846], ["Ti", 0.3641, 0.7244, 0.7724], ["O", 0.8204, 0.839, 0.7902], ["Nb", 0.8385, 0.5282, 0.9292], ["O", 0.5036, 0.0594, 0.9627], ["O", 0.5516, 0.2493, 0.7623], ["Ti", 0.9737, 0.7506, 0.8814], ["O", 0.3272, 0.2029, 0.6388], ["Ti", 0.0022, 0.4834, 0.8822], ["Ti", 0.8283, 0.5005, 0.645], ["Ti", 0.9114, 0.213, 0.8387], ["O", 0.2502, 0.5299, 0.7853], ["O", 0.1226, 0.5212, 0.6796], ["O", 0.5903, 0.3239, 0.8176], ["O", 0.7029, 0.5892, 0.9188], ["Ti", 0.8412, 0.8932, 0.8314], ["O", 0.601, 0.54, 0.7875], ["Ti", 0.8718, 0.9936, 0.8985], ["O", 0.1758, 0.3494, 0.6385], ["O", 0.0172, 0.3379, 0.8675], ["N", 0.1687, 0.892, 0.8702], ["O", 0.4417, 0.859, 0.8651], ["Ti", 0.3415, 0.3575, 0.6541], ["O", 0.4161, 0.0917, 0.8542], ["Ti", 0.295, 0.0768, 0.8888], ["O", 0.5872, 0.9645, 0.7247], ["O", 0.1195, 0.3097, 0.9617], ["O", 0.6553, 0.8419, 0.8348], ["O", 0.9763, 0.4705, 0.6335], ["O", 0.5589, 0.9945, 0.6356], ["O", 0.1709, 0.8322, 0.9636], ["O", 0.2706, 0.3299, 0.9123], ["Nb", 0.2705, 0.8226, 0.8459], ["O", 0.6512, 0.4229, 0.7167], ["Nb", 0.3837, 0.897, 0.7188], ["O", 0.843, 0.0063, 0.7409], ["Nb", 0.2008, 0.6936, 0.9367], ["N", 0.8269, 0.0731, 0.8046], ["O", 0.8191, 0.6757, 0.7471], ["Ti", 0.7619, 0.052, 0.7118], ["N", 0.6929, 0.3674, 0.954], ["Ti", 0.5179, 0.871, 0.8993], ["O", 0.1618, 0.4117, 0.7333], ["O", 0.1609, 0.7744, 0.6398], ["Nb", 0.4918, 0.3439, 0.7853], ["Ti", 0.5812, 0.175, 0.8346], ["O", 0.8487, 0.7382, 0.6902], ["O", 0.876, 0.6962, 0.9609], ["Ti", 0.6333, 0.9337, 0.8055], ["Ti", 0.1007, 0.3498, 0.7721], ["O", 0.5657, 0.6286, 0.7335], ["O", 0.3534, 0.8385, 0.9182], ["N", 0.4498, 0.6489, 0.9085], ["N", 0.0385, 0.7115, 0.9194], ["O", 0.6716, 0.3468, 0.635], ["O", 0.3226, 0.2187, 0.8058], ["O", 0.0016, 0.5061, 0.9586], ["O", 0.9673, 0.96, 0.6394], ["O", 0.4692, 0.1839, 0.91], ["O", 0.5047, 0.5323, 0.9612], ["O", 0.8877, 0.1993, 0.6358], ["Ti", 0.9641, 0.3048, 0.94], ["Ti", 0.9205, 0.0305, 0.7763], ["O", 0.8713, 0.778, 0.8522], ["O", 0.5559, 0.7967, 0.7773], ["O", 0.7559, 0.2333, 0.7179], ["O", 0.6539, 0.7844, 0.6341], ["Ti", 0.5531, 0.8575, 0.6555], ["Nb", 0.2911, 0.4883, 0.8942], ["O", 0.9671, 0.1552, 0.919], ["O", 0.235, 0.917, 0.8146], ["O", 0.0327, 0.0109, 0.9624]]}, "structure_after_r2scan": {"lattice_angstrom": [[9.567, 5.524, 0.0], [-9.567, 5.524, 0.0], [0.0, 0.0, 46.914]], "sites_fractional": [["Ga", 0.0001, 0.4968, 0.5941], ["Ga", 0.1666, 0.8258, 0.6009], ["Ga", 0.9962, 0.995, 0.6007], ["Ga", 0.1654, 0.3318, 0.5971], ["Ga", 0.3367, 0.6679, 0.5982], ["Ga", 0.3323, 0.1662, 0.6001], ["Ga", 0.5, 0.4982, 0.5974], ["Ga", 0.6652, 0.8278, 0.5951], ["Ga", 0.5065, 0.9996, 0.5985], ["Ga", 0.6624, 0.3298, 0.5966], ["Ga", 0.8324, 0.6682, 0.5954], ["Ga", 0.8356, 0.1682, 0.5989], ["N", 0.1692, 0.6648, 0.5839], ["N", 0.3347, 0.9983, 0.5873], ["N", 0.1623, 0.1612, 0.5858], ["N", 0.3328, 0.4995, 0.5843], ["N", 0.5012, 0.8327, 0.5832], ["N", 0.4959, 0.3296, 0.5839], ["N", 0.6642, 0.6619, 0.5825], ["N", 0.8332, 0.9983, 0.5852], ["N", 0.6694, 0.1668, 0.5842], ["N", 0.8319, 0.4999, 0.5832], ["N", 0.0045, 0.8344, 0.5853], ["N", 0.0017, 0.3309, 0.5827], ["Ga", 0.1679, 0.6674, 0.5427], ["Ga", 0.3335, 0.9999, 0.5442], ["Ga", 0.1658, 0.1654, 0.5436], ["Ga", 0.3331, 0.5004, 0.5429], ["Ga", 0.4997, 0.8333, 0.5423], ["Ga", 0.499, 0.3327, 0.5427], ["Ga", 0.6658, 0.6655, 0.5417], ["Ga", 0.8343, 0.0006, 0.5432], ["Ga", 0.6673, 0.1665, 0.5428], ["Ga", 0.8326, 0.4999, 0.542], ["Ga", 0.0018, 0.8345, 0.5434], ["Ga", 0.0004, 0.3325, 0.542], ["N", 0.0, 0.5, 0.5291], ["N", 0.1667, 0.8333, 0.5291], ["N", 0.0, 0.0, 0.5291], ["N", 0.1667, 0.3333, 0.5291], ["N", 0.3333, 0.6667, 0.5291], ["N", 0.3333, 0.1667, 0.5291], ["N", 0.5, 0.5, 0.5291], ["N", 0.6667, 0.8333, 0.5291], ["N", 0.5, 0.0, 0.5291], ["N", 0.6667, 0.3333, 0.5291], ["N", 0.8333, 0.6667, 0.5291], ["N", 0.8333, 0.1667, 0.5291], ["Ga", 0.0, 0.5, 0.4873], ["Ga", 0.1667, 0.8333, 0.4873], ["Ga", 0.0, 0.0, 0.4873], ["Ga", 0.1667, 0.3333, 0.4873], ["Ga", 0.3333, 0.6667, 0.4873], ["Ga", 0.3333, 0.1667, 0.4873], ["Ga", 0.5, 0.5, 0.4873], ["Ga", 0.6667, 0.8333, 0.4873], ["Ga", 0.5, 0.0, 0.4873], ["Ga", 0.6667, 0.3333, 0.4873], ["Ga", 0.8333, 0.6667, 0.4873], ["Ga", 0.8333, 0.1667, 0.4873], ["N", 0.1667, 0.6667, 0.4737], ["N", 0.3333, 1.0, 0.4737], ["N", 0.1667, 0.1667, 0.4737], ["N", 0.3333, 0.5, 0.4737], ["N", 0.5, 0.8333, 0.4737], ["N", 0.5, 0.3333, 0.4737], ["N", 0.6667, 0.6667, 0.4737], ["N", 0.8333, 1.0, 0.4737], ["N", 0.6667, 0.1667, 0.4737], ["N", 0.8333, 0.5, 0.4737], ["N", 0.0, 0.8333, 0.4737], ["N", 1.0, 0.3333, 0.4737], ["Ga", 0.1667, 0.6667, 0.432], ["Ga", 0.3333, 1.0, 0.432], ["Ga", 0.1667, 0.1667, 0.432], ["Ga", 0.3333, 0.5, 0.432], ["Ga", 0.5, 0.8333, 0.432], ["Ga", 0.5, 0.3333, 0.432], ["Ga", 0.6667, 0.6667, 0.432], ["Ga", 0.8333, 1.0, 0.432], ["Ga", 0.6667, 0.1667, 0.432], ["Ga", 0.8333, 0.5, 0.432], ["Ga", 0.0, 0.8333, 0.432], ["Ga", 1.0, 0.3333, 0.432], ["N", 0.0, 0.5, 0.4183], ["N", 0.1667, 0.8333, 0.4183], ["N", 0.0, 0.0, 0.4183], ["N", 0.1667, 0.3333, 0.4183], ["N", 0.3333, 0.6667, 0.4183], ["N", 0.3333, 0.1667, 0.4183], ["N", 0.5, 0.5, 0.4183], ["N", 0.6667, 0.8333, 0.4183], ["N", 0.5, 0.0, 0.4183], ["N", 0.6667, 0.3333, 0.4183], ["N", 0.8333, 0.6667, 0.4183], ["N", 0.8333, 0.1667, 0.4183], ["Ga", 0.0, 0.5, 0.3766], ["Ga", 0.1667, 0.8333, 0.3766], ["Ga", 0.0, 0.0, 0.3766], ["Ga", 0.1667, 0.3333, 0.3766], ["Ga", 0.3333, 0.6667, 0.3766], ["Ga", 0.3333, 0.1667, 0.3766], ["Ga", 0.5, 0.5, 0.3766], ["Ga", 0.6667, 0.8333, 0.3766], ["Ga", 0.5, 0.0, 0.3766], ["Ga", 0.6667, 0.3333, 0.3766], ["Ga", 0.8333, 0.6667, 0.3766], ["Ga", 0.8333, 0.1667, 0.3766], ["N", 0.1667, 0.6667, 0.363], ["N", 0.3333, 1.0, 0.363], ["N", 0.1667, 0.1667, 0.363], ["N", 0.3333, 0.5, 0.363], ["N", 0.5, 0.8333, 0.363], ["N", 0.5, 0.3333, 0.363], ["N", 0.6667, 0.6667, 0.363], ["N", 0.8333, 1.0, 0.363], ["N", 0.6667, 0.1667, 0.363], ["N", 0.8333, 0.5, 0.363], ["N", 0.0, 0.8333, 0.363], ["N", 1.0, 0.3333, 0.363], ["H", 0.3333, 1.0, 0.3412], ["H", 0.1667, 0.1667, 0.3412], ["H", 0.3333, 0.5, 0.3412], ["H", 0.5, 0.8333, 0.3412], ["H", 0.6667, 0.6667, 0.3412], ["H", 0.6667, 0.1667, 0.3412], ["H", 0.8333, 0.5, 0.3412], ["H", 0.0, 0.8333, 0.3412], ["H", 1.0, 0.3333, 0.3412], ["Ga", 0.9989, 0.5023, 0.999], ["Ga", 0.1689, 0.8341, 0.0028], ["Ga", 0.0023, 0.0026, 0.0011], ["Ga", 0.1625, 0.3327, 0.0003], ["Ga", 0.3311, 0.6655, 0.0024], ["Ga", 0.3332, 0.1717, 0.0016], ["Ga", 0.4994, 0.4997, 0.0006], ["Ga", 0.6666, 0.8315, 0.9989], ["Ga", 0.5015, 0.0061, 0.0003], ["Ga", 0.6693, 0.3383, 0.9961], ["Ga", 0.8371, 0.6696, 0.0006], ["Ga", 0.8307, 0.1689, 0.0011], ["N", 0.1639, 0.6654, 0.0151], ["N", 0.3345, 0.0043, 0.0139], ["N", 0.1654, 0.1694, 0.0151], ["N", 0.3316, 0.4976, 0.0139], ["N", 0.5012, 0.8366, 0.0127], ["N", 0.5044, 0.3359, 0.0132], ["N", 0.6685, 0.6674, 0.0137], ["N", 0.8322, 0.0005, 0.0127], ["N", 0.6665, 0.1722, 0.0138], ["N", 0.833, 0.501, 0.0131], ["N", 0.0017, 0.836, 0.0147], ["N", 0.9983, 0.3363, 0.0138], ["Ga", 0.1652, 0.6655, 0.056], ["Ga", 0.3339, 0.0009, 0.0556], ["Ga", 0.1664, 0.1672, 0.0559], ["Ga", 0.3329, 0.4988, 0.0555], ["Ga", 0.5009, 0.8344, 0.055], ["Ga", 0.502, 0.334, 0.0549], ["Ga", 0.6672, 0.6668, 0.0552], ["Ga", 0.8331, 1.0, 0.0549], ["Ga", 0.6667, 0.1685, 0.0551], ["Ga", 0.8329, 0.4993, 0.0547], ["Ga", 0.9997, 0.8334, 0.0558], ["Ga", 0.0001, 0.3343, 0.0552], ["N", 0.0, 0.5, 0.069], ["N", 0.1667, 0.8333, 0.069], ["N", 0.0, 0.0, 0.069], ["N", 0.1667, 0.3333, 0.069], ["N", 0.3333, 0.6667, 0.069], ["N", 0.3333, 0.1667, 0.069], ["N", 0.5, 0.5, 0.069], ["N", 0.6667, 0.8333, 0.069], ["N", 0.5, 0.0, 0.069], ["N", 0.6667, 0.3333, 0.069], ["N", 0.8333, 0.6667, 0.069], ["N", 0.8333, 0.1667, 0.069], ["Ga", 0.0, 0.5, 0.1107], ["Ga", 0.1667, 0.8333, 0.1107], ["Ga", 0.0, 0.0, 0.1107], ["Ga", 0.1667, 0.3333, 0.1107], ["Ga", 0.3333, 0.6667, 0.1107], ["Ga", 0.3333, 0.1667, 0.1107], ["Ga", 0.5, 0.5, 0.1107], ["Ga", 0.6667, 0.8333, 0.1107], ["Ga", 0.5, 0.0, 0.1107], ["Ga", 0.6667, 0.3333, 0.1107], ["Ga", 0.8333, 0.6667, 0.1107], ["Ga", 0.8333, 0.1667, 0.1107], ["N", 0.1667, 0.6667, 0.1244], ["N", 0.3333, 1.0, 0.1244], ["N", 0.1667, 0.1667, 0.1244], ["N", 0.3333, 0.5, 0.1244], ["N", 0.5, 0.8333, 0.1244], ["N", 0.5, 0.3333, 0.1244], ["N", 0.6667, 0.6667, 0.1244], ["N", 0.8333, 1.0, 0.1244], ["N", 0.6667, 0.1667, 0.1244], ["N", 0.8333, 0.5, 0.1244], ["N", 0.0, 0.8333, 0.1244], ["N", 1.0, 0.3333, 0.1244], ["Ga", 0.1667, 0.6667, 0.1661], ["Ga", 0.3333, 1.0, 0.1661], ["Ga", 0.1667, 0.1667, 0.1661], ["Ga", 0.3333, 0.5, 0.1661], ["Ga", 0.5, 0.8333, 0.1661], ["Ga", 0.5, 0.3333, 0.1661], ["Ga", 0.6667, 0.6667, 0.1661], ["Ga", 0.8333, 1.0, 0.1661], ["Ga", 0.6667, 0.1667, 0.1661], ["Ga", 0.8333, 0.5, 0.1661], ["Ga", 0.0, 0.8333, 0.1661], ["Ga", 1.0, 0.3333, 0.1661], ["N", 0.0, 0.5, 0.1797], ["N", 0.1667, 0.8333, 0.1797], ["N", 0.0, 0.0, 0.1797], ["N", 0.1667, 0.3333, 0.1797], ["N", 0.3333, 0.6667, 0.1797], ["N", 0.3333, 0.1667, 0.1797], ["N", 0.5, 0.5, 0.1797], ["N", 0.6667, 0.8333, 0.1797], ["N", 0.5, 0.0, 0.1797], ["N", 0.6667, 0.3333, 0.1797], ["N", 0.8333, 0.6667, 0.1797], ["N", 0.8333, 0.1667, 0.1797], ["Ga", 0.0, 0.5, 0.2214], ["Ga", 0.1667, 0.8333, 0.2214], ["Ga", 0.0, 0.0, 0.2214], ["Ga", 0.1667, 0.3333, 0.2214], ["Ga", 0.3333, 0.6667, 0.2214], ["Ga", 0.3333, 0.1667, 0.2214], ["Ga", 0.5, 0.5, 0.2214], ["Ga", 0.6667, 0.8333, 0.2214], ["Ga", 0.5, 0.0, 0.2214], ["Ga", 0.6667, 0.3333, 0.2214], ["Ga", 0.8333, 0.6667, 0.2214], ["Ga", 0.8333, 0.1667, 0.2214], ["N", 0.1667, 0.6667, 0.2351], ["N", 0.3333, 1.0, 0.2351], ["N", 0.1667, 0.1667, 0.2351], ["N", 0.3333, 0.5, 0.2351], ["N", 0.5, 0.8333, 0.2351], ["N", 0.5, 0.3333, 0.2351], ["N", 0.6667, 0.6667, 0.2351], ["N", 0.8333, 1.0, 0.2351], ["N", 0.6667, 0.1667, 0.2351], ["N", 0.8333, 0.5, 0.2351], ["N", 0.0, 0.8333, 0.2351], ["N", 1.0, 0.3333, 0.2351], ["H", 0.3333, 1.0, 0.2568], ["H", 0.1667, 0.1667, 0.2568], ["H", 0.3333, 0.5, 0.2568], ["H", 0.5, 0.8333, 0.2568], ["H", 0.6667, 0.6667, 0.2568], ["H", 0.6667, 0.1667, 0.2568], ["H", 0.8333, 0.5, 0.2568], ["H", 0.0, 0.8333, 0.2568], ["H", 1.0, 0.3333, 0.2568], ["Ti", 0.0138, 0.3455, 0.6568], ["N", 0.7169, 0.9101, 0.6818], ["O", 0.1873, 0.0233, 0.9211], ["O", 0.2332, 0.1421, 0.8651], ["Ti", 0.5863, 0.2165, 0.7243], ["O", 0.2941, 0.475, 0.8534], ["O", 0.8533, 0.4801, 0.6819], ["O", 0.8192, 0.1838, 0.9618], ["O", 0.8441, 0.33, 0.9162], ["O", 0.6294, 0.0348, 0.9085], ["O", 0.8831, 0.022, 0.861], ["Nb", 0.3465, 0.4658, 0.7289], ["N", 0.866, 0.5289, 0.8875], ["N", 0.135, 0.4986, 0.9119], ["Ti", 0.0345, 0.8405, 0.9425], ["O", 0.6646, 0.8063, 0.96], ["Nb", 0.8067, 0.8183, 0.6613], ["O", 0.9134, 0.2756, 0.7619], ["Ti", 0.2308, 0.7101, 0.6649], ["O", 0.6819, 0.8351, 0.9035], ["O", 0.8149, 0.6578, 0.6349], ["O", 0.3106, 0.8302, 0.7603], ["O", 0.0783, 0.1505, 0.7732], ["Nb", 0.1979, 0.0319, 0.8304], ["O", 0.4249, 0.0594, 0.713], ["Nb", 0.6108, 0.1694, 0.9329], ["O", 0.3533, 0.344, 0.7565], ["O", 0.1932, 0.779, 0.7008], ["O", 0.0372, 0.327, 0.8152], ["O", 0.2968, 0.6483, 0.9644], ["Ti", 0.8086, 0.5543, 0.7142], ["O", 0.4723, 0.4849, 0.6363], ["Nb", 0.5963, 0.6533, 0.9346], ["O", 0.5322, 0.0023, 0.8093], ["O", 0.9339, 0.8589, 0.9068], ["Ti", 0.6653, 0.6633, 0.765], ["O", 0.3179, 0.2082, 0.9639], ["O", 0.0202, 0.9779, 0.8177], ["O", 0.3105, 0.7033, 0.8151], ["Ti", 0.9468, 0.3512, 0.7255], ["O", 0.7438, 0.1933, 0.8472], ["O", 0.3401, 0.3915, 0.6933], ["O", 0.3695, 0.7072, 0.6368], ["Ti", 0.1789, 0.1721, 0.9418], ["O", 0.3314, 0.6381, 0.7357], ["O", 0.9258, 0.5002, 0.7322], ["Ti", 0.1918, 0.5093, 0.828], ["N", 0.1208, 0.6028, 0.8535], ["O", 0.9631, 0.2682, 0.6918], ["O", 0.4167, 0.8098, 0.6846], ["Ti", 0.3444, 0.6933, 0.7732], ["O", 0.7965, 0.8019, 0.7927], ["Nb", 0.8341, 0.5122, 0.9311], ["O", 0.5126, 0.0488, 0.9618], ["O", 0.5371, 0.2242, 0.7614], ["Ti", 0.9661, 0.7313, 0.8818], ["O", 0.3217, 0.1954, 0.6387], ["Ti", 0.9954, 0.4634, 0.8822], ["Ti", 0.8232, 0.4974, 0.6463], ["Ti", 0.897, 0.1841, 0.8395], ["O", 0.2342, 0.4995, 0.7863], ["O", 0.1443, 0.53, 0.6727], ["O", 0.574, 0.2903, 0.8167], ["O", 0.7049, 0.5804, 0.9201], ["Ti", 0.8228, 0.8588, 0.8327], ["O", 0.5792, 0.5072, 0.7877], ["Ti", 0.862, 0.9726, 0.8992], ["O", 0.1713, 0.3422, 0.6377], ["O", 0.0011, 0.3115, 0.8682], ["N", 0.1598, 0.8729, 0.8691], ["O", 0.4365, 0.8332, 0.8648], ["Ti", 0.3323, 0.3475, 0.654], ["O", 0.4076, 0.0561, 0.8546], ["Ti", 0.296, 0.0574, 0.8889], ["O", 0.5603, 0.9201, 0.7299], ["O", 0.1166, 0.2964, 0.9615], ["O", 0.6394, 0.8137, 0.836], ["O", 0.967, 0.4708, 0.6327], ["O", 0.5591, 0.9946, 0.6359], ["O", 0.1727, 0.8216, 0.9635], ["O", 0.2662, 0.3131, 0.9121], ["Nb", 0.2665, 0.8019, 0.8463], ["O", 0.6334, 0.392, 0.7142], ["Nb", 0.3586, 0.8657, 0.7207], ["O", 0.8213, 0.9617, 0.744], ["Nb", 0.1945, 0.6764, 0.9367], ["N", 0.8157, 0.0425, 0.8057], ["O", 0.7956, 0.6479, 0.7469], ["Ti", 0.7286, 0.0047, 0.7165], ["N", 0.6893, 0.3556, 0.9549], ["Ti", 0.5114, 0.8489, 0.8993], ["O", 0.1357, 0.3836, 0.7358], ["O", 0.1615, 0.7809, 0.6387], ["Nb", 0.4713, 0.3123, 0.785], ["Ti", 0.5688, 0.1435, 0.8336], ["O", 0.8253, 0.7099, 0.6899], ["O", 0.878, 0.6866, 0.9615], ["Ti", 0.621, 0.9021, 0.8056], ["Ti", 0.083, 0.3159, 0.7741], ["O", 0.5372, 0.5934, 0.735], ["O", 0.3448, 0.82, 0.917], ["N", 0.4403, 0.6285, 0.9093], ["N", 0.0407, 0.704, 0.9191], ["O", 0.667, 0.347, 0.6353], ["O", 0.3058, 0.1838, 0.8062], ["O", 0.9958, 0.5017, 0.9589], ["O", 0.9563, 0.9507, 0.6401], ["O", 0.4733, 0.1651, 0.9098], ["O", 0.5031, 0.5193, 0.9617], ["O", 0.8844, 0.2007, 0.6361], ["Ti", 0.962, 0.2862, 0.9387], ["Ti", 0.9093, 0.9953, 0.7784], ["O", 0.8516, 0.7439, 0.854], ["O", 0.5358, 0.7595, 0.7784], ["O", 0.7381, 0.1926, 0.7195], ["O", 0.6519, 0.7837, 0.6342], ["Ti", 0.5456, 0.8522, 0.6551], ["Nb", 0.2816, 0.469, 0.8947], ["O", 0.9631, 0.1383, 0.9189], ["O", 0.2292, 0.892, 0.8147], ["O", 0.0323, 0.0008, 0.9623]]}, "definitions": "The barrier for holes is the channel's valence edge less the insulator's, and that for electrons is the insulator's conduction edge less the channel's. By our own rule, the glass's valence edge passes over one filled level for every 20 anions, which in oxides usually puts it 0.2 to 0.7 eV under the highest, and with nitrogen can put it further. Its conduction edge passes over up to as many empty levels that are spread over fewer than ten atoms.", "run_times": ["r²SCAN and HSE06 on the channel's crystal (4 atoms): 11 s on 16 vCPUs (Intel Xeon).", "melt, quench and vibrations of the glass with PET-MAD, 6 runs (101 atoms): 1,855 to 2,249 s each on 4 vCPUs (AMD EPYC).", "r²SCAN relaxation of the glass in the DFT code, 6 runs (101 atoms): 320 to 1,122 s each on 16 vCPUs (Intel Xeon).", "levels of the glass in the DFT code, once with HSE06 and twice with dielectric-dependent PBE0, 6 runs (101 atoms): 328 to 439 s each on 16 vCPUs (Intel Xeon).", "melt and quench of the insulator on the channel with PET-MAD, 10 runs (289 atoms): 892 to 1,860 s each on 16 vCPUs (AMD EPYC, Intel Xeon).", "r²SCAN relaxation of the stack in the DFT code, 10 runs (379 atoms): 463 to 1,381 s each on 16 vCPUs (Intel Xeon)."]}